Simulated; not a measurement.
{"formula": "Ti3Ir2Zn2", "space_group": "Cmmm", "property": "Mössbauer parameters", "of": {"nucleus": "193Ir"}, "method": {"name": "r²SCAN", "program": "dft", "known_error": "These runs use the DFT code's usual PAW data, as the ground state did."}, "notes": ["The hyperfine field rests on the calculated magnetic order, leaves out its orbital and dipolar parts, which can be as large, and isn't given as a value. It has hardly been tested at this nucleus, and may be several times off.", "Spin–orbit coupling is left out, which can move the gradients at and beside Ir. In our tests it moved some heavy elements' by next to nothing, and Bi's in Bi₂Se₃ by over half.", "The gradients are those of the magnetic state, whose order, uneven filling of the orbitals or slight distortion can give a site a gradient or an asymmetry that the structure's symmetry forbids.", "The remaining notes are on the crystal's structure and ground state.", "r²SCAN can give a metal moments that are too large, or that the real one lacks, and can choose the wrong order."], "values": {"sites": {"Ir": {"isomer_shift_mm_per_s": 1.13, "quadrupole_splitting_mm_per_s": 1.01, "Vzz_1e21_V_per_m2": 6.5, "asymmetry": 0.24, "Vzz_axis": "along a", "contact_hyperfine_field_T": null}}}, "structure": {"cell": {"a": 3.845, "b": 18.792, "c": 2.881}, "sites": [["Ti", "2a", 0, 0, 0], ["Ti", "4i", 0, 0.1438, 0], ["Ir", "4j", 0, 0.4247, 0.5], ["Zn", "4j", 0, 0.286, 0.5]], "relaxed_in": "r²SCAN", "starting_structure": "a calculated one from the Alexandria database"}, "ground_state": {"method": "r²SCAN", "program": "dft", "energy_above_hull_meV_per_atom": 96, "magnetic_order": "antiferromagnetic"}, "notes_on_the_results": {"notes": ["The parameters are for atoms at rest. Velocities are for the γ ray of 73 keV. The splitting has the sign of eQVzz, for the ground level's tabulated quadrupole moment Q of +751 mb (Stone, IAEA, INDC(NDS)-0833, 2021).", "At Ir the calculation gives a contact hyperfine field of size 0.2 T.", "By Löwdin's projections in the DFT code, Ir's d orbitals hold 8.04 electrons, and dxy + dx²−y² − (dxz + dyz)/2 − dz² is −0.01, with z along the axis of Vzz. These counts move charge from anions to cations, so they compare only between sites with like neighbours, and to about 0.03 electron. A positive imbalance makes Vzz more positive, but uneven p orbitals, which aren't counted, often outweigh it.", "The isomer shift is against Ir metal, from the density at the nucleus by a straight line that is fitted to the measured shifts of 7 sites. So few sites make the known error itself unsure, and five of them are complex ions, which we calculated in salts of our own choice."]}, "run_times": {"this_property": ["r²SCAN single point with electric field gradients (14 atoms, 900 k-points, spin-polarised): 68 s on 16 vCPUs (Intel Xeon).", "r²SCAN single point with electric field gradients on a coarser k-mesh as a check (14 atoms, 440 k-points, spin-polarised): 36 s on 16 vCPUs (Intel Xeon).", "r²SCAN single point (14 atoms, 480 k-points, spin-polarised): 98 s on 16 vCPUs (Intel Xeon).", "Together these used 54 vCPU-minutes."]}}